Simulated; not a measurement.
{"formula": "VI3", "space_group": "C2/c", "property": "refractive index and optical absorption", "method": {"name": "r²SCAN+U+rVV10 by independent particles, moved to HSE06's gap, without excitons, local fields, phonons or spin–orbit coupling", "program": "dft", "known_error": "We have no test on magnets, and in our tests on 54 other crystals with direct gaps over 1.2 eV, it missed the refractive index measured below the gap by 3% on average."}, "notes": ["HSE06 can hold up moments and open a false gap in a compound that is really a metal, as many with one d electron or a mixed valence are.", "The onsets share the error of HSE06's gap. In our tests on 44 magnetic insulators of 3d metals, HSE06 missed the measured gap, mostly an edge of absorption, by 0.7 eV on average, and was usually too wide.", "The remaining notes are on the crystal's structure and ground state.", "In our tests on five chlorides and bromides, the gap in r²SCAN with a U was up to 1.5 eV too narrow.", "With spin–orbit coupling a gap in r²SCAN+U+rVV10 is usually too narrow, so it needn't be nearer the real one than the gap without.", "r²SCAN+U+rVV10 can choose the wrong magnetic order, or give one to a crystal that really has none.", "With a U, an order of the d orbitals can distort a crystal far more than it really does."], "caution": "Some of these results are doubtful; see the notes after them.", "values": {"refractive_index_at_long_wavelengths": 2.39, "electronic_permittivity": 5.72, "refractive_index_at_589_nm": 2.68, "refractive_index_at_589_nm_by_polarisation": {"at 24° from a": 2.5, "along b": 2.66, "at 25° from c": 2.87}, "birefringence_at_long_wavelengths": 0.255, "birefringence_at_589_nm": 0.372, "abbe_number": null, "onset_of_direct_absorption_at_1_per_μm_eV": 1.86, "onset_above_band_gap_eV": 0.2, "onset_of_direct_absorption_at_10_per_μm_eV": 1.96, "direct_absorption_at_589_nm_per_μm": 7.0, "efficiency_of_an_ideal_solar_cell_0.5_μm_thick_by_direct_absorption_percent": 23.5}, "structure": {"cell": {"a": 12.26, "b": 7.047, "c": 6.656, "beta": 91.17}, "sites": [["V", "4a", 0, 0, 0], ["I", "4e", 0, 0.3135, 0.25], ["I", "8f", 0.1566, 0.1572, 0.7465]], "relaxed_in": "r²SCAN+U+rVV10 (U = 1 eV on V)", "starting_structure": "a calculated one from the Open Quantum Materials Database"}, "ground_state": {"method": "r²SCAN+U+rVV10", "program": "dft", "energy_above_hull_meV_per_atom": 30, "magnetic_order": "antiferromagnetic"}, "notes_on_the_results": {"notes": ["Every transition is moved up by 0.89 eV, which makes the least direct gap 1.71 eV, as in HSE06. The band gap in HSE06 is 1.66 eV, and without phonons nothing is absorbed between the two.", "The transition across r²SCAN+U+rVV10's least direct gap is forbidden or nearly so: its Kane energy 2|p|²/m is under 0.01 eV. The first transition at that point whose mean Kane energy is 1 eV or more lies 3.00 eV higher.", "Some polarisation reaches 1 per μm at 1.84 eV, and at 1.92 eV all of them do, a spread of 0.08 eV. The first polarisation lies at 22° from a and the last at 38° from c, 72° apart.", "Up to 9 eV, the mean ε₂, smoothed by 0.1 eV, has peaks of 2.8 at 2.4 eV, 4.5 at 3.6 eV, 6.3 at 4.6 eV and 2.9 at 6.3 eV.", "Light of 589 nm lies above the direct gap, so the index there is the real part of a complex one, which we haven't tested and which can change fast with the wavelength. The mean index doesn't rise from 656 nm to 486, where it is 2.99 and 2.37, so it has no Abbe number.", "Sunlight (AM1.5G) offers 23.8 mA/cm² above the band gap of 1.66 eV, of which a film 500 nm thick on a mirror, with no reflection at its front, absorbs 18.9. With only the radiative loss of a perfect absorber with that gap, a film's efficiency would be 23.5%. That is as uncertain as the absorption near the edge.", "The shift exceeds the gap that it corrects, so the strength of the absorption near the edge is uncertain. Where that absorption is strong, the index is uncertain too, even at long wavelengths. In a magnet one shift for all transitions is crude, and those within an ion's own shell, which colour many such crystals, are missing. Local fields would lower the index and the absorption most for light polarised perpendicular to its chains. If p, d or f levels of I form a band edge, spin–orbit coupling mixes them, which can brighten a weak or forbidden transition, though not one that parity forbids, and can shrink the spread between polarisations.", "Spin–orbit coupling, which is left out, narrows the band gap by an estimated 0.21 eV, and may move the onsets by as much. The absorption at 589 nm could then be much stronger.", "The remaining notes are on the crystal's structure and ground state.", "The crystal's relaxation began in space group P-62m with 8 atoms in the primitive cell, and didn't keep that symmetry.", "The crystal lies 30 meV per atom above another structure of this formula, one built by analogy with a form of VCl₃, in space group P-1."]}, "run_times": {"this_property": ["HSE06 single point with band energies (16 atoms, 18 k-points, bands at 8 k-points, spin-polarised): 3.0 min on 32 vCPUs (Intel Xeon).", "r²SCAN+U+rVV10 single point with independent-particle optics (16 atoms, 80 k-points, 40-point k-mesh for the optics, 246 bands, k·p interpolation between the k-points, spin-polarised): 5.8 min on 16 vCPUs (Intel Xeon).", "r²SCAN+U+rVV10 single point with independent-particle optics (16 atoms, 80 k-points, 1 k-point for the optics, 48 empty bands, spin-polarised): 5.5 min on 16 vCPUs (Intel Xeon).", "Together these used 4.6 vCPU-hours."]}}